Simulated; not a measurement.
{"formula": "Ca2Rh4CuAs3", "space_group": "P-4m2", "property": "orbital make-up of the electronic states", "method": {"name": "r²SCAN, with Löwdin's projections of the states", "program": "our DFT code", "known_error": "In our tests on 61 crystals, our DFT code and VASP agreed within 0.05 eV on a centre and 1 point on a share nine times in ten, but another choice of orbitals often changes a share by 10 to 60% of itself, and typically moves a centre by 0.1 eV, or by 0.3 for an early metal's d and 0.7 for a metal's p."}, "notes": ["Our DFT code projects the states on free atoms' orbitals, made orthogonal by Löwdin's method, and our own script averages over energy, so counts and shares are approximate.", "A shell's centre is the mean energy of the middle 80% of its filled states, over all its element's atoms, and its marks are the means around their 10% and 90% points. Its count includes its share of the bonds, so a formally empty shell has one too.", "Energies are from the Fermi level, and states are counted down to −12 eV, or −17 for As 4s and As 4p. A shell may have gaps between its marks, so its centre is a mean and needn't be a level. Weight in a distant band can pull a mark far out, and the centre too.", "Densities of states are of both spins, and are converged to about 5%, except beside narrow peaks and in dips. Those at the Fermi level are averaged over about 0.1 eV, so beside a steep edge they take in its tail.", "The rest of the states lies in shells that aren't named, such as most elements' outer s, or in no orbital, as between the atoms. Most metals' empty p shells aren't projected on, so their neighbours' counts and shares take in part of that weight.", "The empty d shell of Ca is projected on for the shares, and not for the counts.", "The d shell of Ca is wide enough to take in part of the neighbours' states, so its weight at the Fermi level can be too high."], "values": {"filled_shells": {"Rh 4d": {"electrons_per_atom": 8.4, "centre_eV": -2.82, "lower_mark_eV": -5.1, "upper_mark_eV": -1.0}, "Cu 3d": {"electrons_per_atom": 9.7, "centre_eV": -2.8, "lower_mark_eV": -3.9, "upper_mark_eV": -1.3}, "As 4s": {"electrons_per_atom": 1.6, "centre_eV": -12.13, "lower_mark_eV": -12.6, "upper_mark_eV": -7.5}, "As 4p": {"electrons_per_atom": 3.7, "centre_eV": -4.44, "lower_mark_eV": -6.0, "upper_mark_eV": -1.0}}, "states_at_the_fermi_level_per_eV_per_atom": 0.58, "mean_states_per_eV_per_atom_in_ranges_from_the_fermi_level": {"−1.5 to 0 eV": 0.68, "−0.3 to 0 eV": 0.59, "0 to 0.3 eV": 0.46, "0 to 1.5 eV": 0.47}, "shares_at_the_fermi_level_percent": {"Rh 4d": 45, "As 4p": 28, "Ca 3d": 13, "Cu 3d": 4, "As 4s": 2, "the rest": 9}, "states_at_the_fermi_level_per_eV_per_atom_of_its_element": {"Ca 3d": 0.36, "Rh 4d": 0.64, "Cu 3d": 0.24, "As 4s": 0.042, "As 4p": 0.54}}, "structure": {"cell": {"a": 4.151, "c": 10.086}, "sites": [["Ca", "2g", 0, 0.5, 0.2604], ["Rh", "1a", 0, 0, 0], ["Rh", "1b", 0.5, 0.5, 0], ["Rh", "2g", 0, 0.5, 0.6296], ["Cu", "1c", 0.5, 0.5, 0.5], ["As", "1d", 0, 0, 0.5], ["As", "2g", 0, 0.5, 0.864]], "relaxed_in": "r²SCAN", "starting_structure": "a calculated one from the Alexandria database"}, "ground_state": {"method": "r²SCAN", "program": "our DFT code", "energy_above_hull_meV_per_atom": 35, "magnetic_order": "none"}, "notes_on_the_results": {"notes": ["Within 1.5 eV of the Fermi level the density of states, per eV and atom and averaged over about 0.1 eV, is highest (1.32) at −1.45 eV. It stays above half of that from −2.53 to −0.93 eV, which reaches beyond those 1.5 eV. Within 1.5 eV of the Fermi level it is lowest (0.35) at the upper end of that range."]}, "run_times": {"this_property": ["Our DFT code, r²SCAN single point with density of states, 2 runs (10 atoms, 324 k-points, 1,792-point k-mesh for the density of states): 32 to 37 s each on 16 vCPUs (AMD EPYC).", "Of these, the runs added for the analysis of the shells (methods run: r²SCAN) used 8.5 vCPU-minutes.", "Of these, the runs added for the analysis of the Fermi level (methods run: r²SCAN) used 9.9 vCPU-minutes.", "A calculation may also rest on runs that weren't added for it."]}}